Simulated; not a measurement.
{"formula": "K4CuZn3F12", "space_group": "I4/mmm", "property": "magnetic ground state among collinear orders", "method": {"name": "r²SCAN+U (U = 3 eV on Cu)", "program": "dft", "known_error": "It can choose the wrong order, or give one to a crystal that really has none, and on three antiferromagnets of divalent Cu in our tests, r²SCAN with a U made the strongest coupling 1.3 to 1.9 times the measured one. Its competing phases and elements may have used any of our builds. Put on one zero, their energies agreed within 0.13 meV per atom in nine of ten, but about one magnetic run in fifty ended in another state."}, "notes": ["The moments are spins alone, and a site's is that within a sphere whose radius is about 0.4 of its atom's shortest bond.", "A label such as F2 counts that element's sites, in the structure's order.", "In our tests on five chlorides and bromides, the gap in r²SCAN with a U was up to 1.5 eV too narrow. We have tested no fluoride, whose gap may be several eV too narrow.", "With a U, an order of the d orbitals can distort a crystal far more than it really does."], "caution": "Some of these results are doubtful; see the notes after them.", "values": {"magnetic_order": "ferromagnetic", "kind_of_order_is_decided_in_this_method": false, "net_moment_μB_per_formula_unit": 1.0, "magnetisation_T": 0.044, "site_moments_μB": {"Cu": 0.81, "F2": 0.05}, "list_of_orders": [{"order": "spins opposed in half of the Cu–Cu pairs at 7.01 Å", "energy_meV_per_magnetic_atom": -0.2}, {"order": "spins opposed in all of the Cu–Cu pairs at 7.01 Å", "energy_meV_per_magnetic_atom": 0.0}, {"order": "parallel spins", "energy_meV_per_magnetic_atom": 0}, {"order": "no moments", "energy_meV_per_magnetic_atom": 1060}]}, "structure": {"cell": {"a": 8.136, "c": 7.995}, "sites": [["K", "8f", 0.25, 0.25, 0.25], ["Cu", "2a", 0, 0, 0], ["Zn", "2b", 0, 0, 0.5], ["Zn", "4c", 0, 0.5, 0], ["F", "4d", 0, 0.5, 0.25], ["F", "4e", 0, 0, 0.2392], ["F", "8i", 0.2547, 0, 0], ["F", "8j", 0.2539, 0.5, 0]], "relaxed_in": "r²SCAN+U (U = 3 eV on Cu)", "starting_structure": "a calculated one from the Alexandria database"}, "ground_state": {"method": "r²SCAN+U", "program": "dft", "energy_above_hull_meV_per_atom": 6}, "notes_on_the_results": {"notes": ["By their coarse meshes of k-points, the list's energies can be several meV off.", "The crystal's relaxation began in space group Im-3m with 20 atoms in the primitive cell, and didn't keep that symmetry.", "The magnetic order is undecided, since the lowest states are too close to rank with confidence. One of them has opposed spins and no net moment, and the values are for another. The spins lie 7.0 Å or more apart and hardly couple, so they would be paramagnetic at all but the lowest temperatures.", "No state is clearly lower than this one, of those found from four collinear starts. The list's distances and energies, per Cu, are from rougher runs with fewer k-points, on the structure relaxed from parallel spins. With the full k-points, and relaxed only where that promised a gain, the best other state lies 0.2 meV per Cu lower. That is so slight that parallel spins are shown by convention. The gap depends on the order: in r²SCAN+U and on the same k-points, another state, with opposed spins and no net moment, has a gap that is 0.11 eV wider. In the list, the state at +1060 is a metal.", "The electrons with a U may settle in several states, and this is the lowest that a search found in this cell. The orbitals with a U have less symmetry than the starting structure, and the atoms were free to follow. A run that starts from free atoms' orbitals, with high parallel spins, ends instead in a metal. That lies 27 meV per atom above the lowest state that a search of the orbitals finds, with both on a starting guess that a learned potential had relaxed and DFT hadn't."]}}